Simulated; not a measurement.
{"step": "Hf(NH)Cl* → HfCl* + NH*", "face": "HfN(100)", "about": "Part of a network of reactions for the thermal atomic layer deposition of HfN on itself. The slab was cut from the crystal at rev-vdW-DF2's lattice (a = 4.529 Å), and is 6.9 Å thick, with its lowest 50% of atoms held and Hf and N outermost. In rev-vdW-DF2 it had the lowest surface energy of 6 endings with the film's own formula, of 6 low-index faces that aren't polar, each in its smallest cell. In rev-vdW-DF2's tests of this slab with Cl, CO and an adatom, a finer k-mesh than the energies' moved an energy of adsorption by up to 0.02 eV (1.1%), a wider cell (where the site was the same) by 0.01 eV (0.6%), and more held layers by 0.07 eV (3.0%), where the percentages are of those energies' mean size. Its low work function can bring the program's warning of density in the vacuum, but 7.5 Å more vacuum moved the energies of NH₃, NH₂ and Br by at most 0.001 eV (0.1% of their binding). Vibrations are taken on a rigid slab, so by the reduced mass the stretch of a bond to one of its N, other than H's, can be a quarter or more too low.", "method": "Plane-wave PAW DFT in our DFT code. rev-vdW-DF2 made the structures and vibrations, from starts that learned potentials proposed, and r²SCAN+rVV10, optB88-vdW and RPBE are single points on those structures. optB88-vdW is close kin to rev-vdW-DF2, so their agreement shows little, and RPBE has no dispersion, so it binds large fragments too weakly. A star marks what is adsorbed. Each fragment is alone in its cell on a clean face, where a film that grows is crowded and rough. Energies are electronic, with no zero-point energy unless they say so. The slab is Hf40N40, with its lowest 40 atoms held, in a cell of 1.03 nm² by 25 Å, with a dipole correction. Its k-mesh is 2×2 shifted for structures and 3×3 for energies, which are extrapolated from a Gaussian smearing of 0.2 eV. Each energy had a search for lower electronic states. rev-vdW-DF2's also tested for a magnet, and the other methods have spin only where it found one. Wavenumbers are with the slab held still, so by the reduced mass the stretch of a bond to one of its atoms is too low, by up to about half where that atom is much the lighter. Reactants and products are each at their lowest found, and apart, from runs that aren't among those timed here. Atoms count as bonded within 1.22 times the sum of their covalent radii plus 0.1 Å, and hollows of different stacking aren't told apart.", "search": "The learned potential PET-MAD began 18 scans and 40 guesses with the bonds half made, and refined the lowest, which it also tried at 24 other places. Another learned potential climbed from 32 copies of the lowest tops. DFT tried 4 of the lowest paths, and a lower one may exist. Moves between sites and conformers are taken to be faster than the step. One calculator jumped between all these structures, which is the likely cause of any warning on its trajectory's energy.", "known_errors": ["Against 15 barriers of small molecules on Ru, Rh, Ir and NiAl, derived from measurements (three are those of functionals that match molecular beams, one of them RPBE), the mean absolute error was 0.41 eV (46% of the mean size) in rev-vdW-DF2, 0.50 (55%) in r²SCAN+rVV10, 0.35 (39%) in optB88-vdW and 0.16 (18%) in RPBE. On average rev-vdW-DF2 put the 7 from the gas 0.56 eV (77%) too low, the 5 splittings on the surface 0.29 eV (31%) too low and the 3 recombinations 0.28 eV (22%) too high. In rev-vdW-DF2, 29 differences between them of over 0.2 eV (0.87 on average) were 58% off, and 86% had the right sign. So rev-vdW-DF2 missed our pass mark (0.2 eV and 25%, with differences under 50% off and 85% right in sign). RPBE met it. Trends between faces are barely tested. No measured case had a halogen, a precursor or a large ligand, or was on Mo or a silicide.", "In all 26 whole reactions that were checked against tabulated enthalpies (of metal halides, carbonyls and RuO₄), all four methods put the way from the gaseous precursor to the film too far uphill, by a mean 1.6 to 1.9 eV a molecule (47% to 57% of the mean size). Their spread doesn't show this error, and how it's shared among the steps is unknown.", "A random 162 steps were searched again on PET-MAD alone, about three times as hard and from another seed. In rev-vdW-DF2 its top was over 0.1 eV lower (about 14% of a typical barrier) in 24, and that much higher in 11. Only 10 of the lower ones were converged saddles that lead to the products, and those were at most 0.5 eV lower.", "As a test of the program alone, VASP made r²SCAN+rVV10 single points on the same structures for 1099 steps of smaller fragments without spin. Its barriers differed from our DFT code's by a mean 0.004 eV (0.6% of their mean size), and by at most 0.03."], "outcome": "The top is a saddle that was converged on DFT's forces, with a negative curvature along its mode. DFT relaxations from its two sides gave the structures before and after it. Those could stop at 0.05 eV/Å, so either may be a shelf and no true minimum.", "top_above_the_reactants_eV": {"rev-vdW-DF2": 2.59, "r²SCAN+rVV10": 2.68, "optB88-vdW": 2.55, "RPBE": 2.62, "range": "0.13 eV, 5% of their mean size (0.13 eV without RPBE)"}, "reaction_energy_eV": {"rev-vdW-DF2": 2.43, "r²SCAN+rVV10": 2.31, "optB88-vdW": 2.32, "RPBE": 2.17, "range": "0.26 eV, 11% of their mean size (0.12 eV without RPBE)", "signs": "agree"}, "rates": {"about": "By transition-state theory, at kT/h over the highest in free energy of the top and the two sides, with no tunnelling, diffusion or count of equivalent paths. Where two fragments meet, a constant is per site, and is to be multiplied by both coverages. The adsorbate's atoms vibrate harmonically on a rigid slab, with imaginary modes and those under 50 cm⁻¹ raised to that, which understates the entropy of what is loosely bound.", "°C": [200, 300, 400], "forward": {"rev-vdW-DF2_zero_point_change_to_the_top_eV": -0.02, "rev-vdW-DF2_prefactor_over_the_top_at_300_°C_per_s": "2.8e+12", "log10_rate_constant_per_s": {"rev-vdW-DF2": [-14.9, -10.2, -6.8], "r²SCAN+rVV10": [-15.9, -11.0, -7.5], "optB88-vdW": [-14.5, -9.8, -6.5], "RPBE": [-15.3, -10.4, -7.0], "range": [1.4, 1.2, 1.0], "range_without_RPBE": [1.4, 1.2, 1.0]}}, "backward": {"rev-vdW-DF2_zero_point_change_to_the_top_eV": -0.01, "rev-vdW-DF2_prefactor_over_the_top_at_300_°C_per_s": "9.7e+11", "log10_rate_constant_per_s": {"rev-vdW-DF2": [10.4, 10.7, 10.9], "r²SCAN+rVV10": [8.1, 8.8, 9.3], "optB88-vdW": [9.7, 10.1, 10.4], "RPBE": [7.3, 8.1, 8.7], "range": [3.1, 2.6, 2.2], "range_without_RPBE": [2.3, 1.9, 1.6]}}}, "in_rev-vdW-DF2": {"apart": {"Hf(NH)Cl*": "Hf to 4 Hf and 1 N; Cl to 1 Hf; N to 1 Hf", "HfCl*": "Hf to 4 Hf and 1 N; Cl to 1 Hf", "NH*": "N to 1 Hf"}, "along_the_path": {"before": {"eV_against_the_top_on_the_structures_mesh": -2.58, "parting_Hf1–N3_Å": 1.98, "bonded": "Hf to 4 Hf and 1 N; Cl to 1 Hf; N to 1 Hf"}, "top": {"eV_against_the_top_on_the_structures_mesh": 0.0, "parting_Hf1–N3_Å": 3.2, "bonded": "Hf to 4 Hf and 1 N; Cl to 1 Hf; N to 2 Hf"}, "after": {"eV_against_the_top_on_the_structures_mesh": -0.02, "parting_Hf1–N3_Å": 3.65, "bonded": "Hf to 4 Hf and 1 N; Cl to 1 Hf; N to 2 Hf"}}, "at_the_top": {"bonds_to_the_slab_Å": {"Hf1–N(s)": [2.11], "Hf1–Hf(s)": [2.99, 3.04, 3.19, 3.19], "Cl2–Hf(s)": [2.65], "N3–Hf(s)": [2.15, 2.27]}, "own_bonds_Å": {"Hf1–Cl2": 2.46, "N3–H4": 1.04}, "bader_charge_e": -1.05, "bader_charges_e": {"Hf1": 0.8, "Cl2": -0.72, "N3": -1.38, "H4": 0.26}, "work_function_eV": {"clean": 2.87, "with_it": 3.33}, "d_band_centre_of_the_bonded_atoms_when_clean_eV": 1.44, "largest_move_of_a_slab_atom_Å": 0.34, "wavenumbers_cm-1": "44i 68 93 125 148 161 264 274 469 569 779 3217", "structure_Å": "Hf1 0.00 0.00 2.06; Cl2 2.17 -0.97 2.66; N3 -3.13 0.59 1.72; H4 -2.95 -0.28 2.25; Hf(s) -0.83 -2.02 -0.06; Hf(s) 1.17 2.13 -0.01; Hf(s) -1.90 1.12 0.04; Hf(s) 2.26 -0.93 0.01; N(s) 0.16 0.06 -0.04; Hf(s) -4.70 0.13 0.14"}}, "run_times": ["a search for a fragment's poses with the learned potential PET-MAD (84 atoms): 436 s on 16 vCPUs (Intel Xeon).", "a search for a step's saddles with the learned potential PET-MAD (84 atoms): 561 s on 16 vCPUs (Intel Xeon).", "rev-vdW-DF2 search for a saddle and its ends in our DFT code, with the learned potential PET-MAD choosing the steps, 2 runs (84 atoms): 1,371 to 4,131 s each on 16 vCPUs (Intel Xeon).", "rev-vdW-DF2 relaxation of a slab in our DFT code (80 atoms): 41 s on 16 vCPUs (AMD EPYC).", "rev-vdW-DF2 single point on a slab in our DFT code, with a search for lower electronic states, 3 runs (80 to 84 atoms): 50 to 953 s each on 16 vCPUs (AMD EPYC, Intel Xeon).", "r²SCAN+rVV10 single point on a slab in our DFT code, with a search for lower electronic states, 2 runs (80 to 84 atoms): 185 to 581 s each on 16 vCPUs (AMD EPYC, Intel Xeon).", "optB88-vdW single point on a slab in our DFT code, with a search for lower electronic states, 2 runs (80 to 84 atoms): 68 to 74 s each on 16 vCPUs (AMD EPYC).", "RPBE single point on a slab in our DFT code, with a search for lower electronic states, 2 runs (80 to 84 atoms): 60 to 132 s each on 16 vCPUs (AMD EPYC, Intel Xeon).", "searches for saddles and their ends with a learned potential, and not DFT (84 atoms): 25 s on one shared H100.", "rev-vdW-DF2 force constants of an adsorbate by finite differences in our DFT code (84 atoms): 1,464 s on 16 vCPUs (Intel Xeon)."]}